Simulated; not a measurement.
{"formula": "Rb3KMo2O8", "space_group": "P-3m1", "property": "band gap", "method": {"name": "HSE06, without phonons or spin–orbit coupling, but for the values that name the coupling", "program": "dft"}, "values": {"band_gap_eV": 6.14, "gap_type": "direct", "valence_top_at": "M", "conduction_bottom_at": "M", "least_direct_gap_eV": 6.14, "band_gap_with_spin_orbit_eV": 6.14}, "structure": {"cell": {"a": 6.324, "c": 8.09}, "sites": [["Rb", "1a", 0, 0, 0], ["Rb", "2d", "1/3", "2/3", 0.3406], ["K", "1b", 0, 0, 0.5], ["Mo", "2d", "1/3", "2/3", 0.7929], ["O", "2d", "1/3", "2/3", 0.0097], ["O", "6i", 0.1823, 0.8177, 0.7137]], "relaxed_in": "r²SCAN", "starting_structure": "a calculated one from the Alexandria database"}, "ground_state": {"method": "r²SCAN", "program": "dft", "energy_above_hull_meV_per_atom": 7, "band_gap_eV": 5.03, "magnetic_order": "none"}, "notes_on_the_results": {"notes": ["Spin–orbit coupling doesn't change the gap in r²SCAN on this structure, and so is taken not to change HSE06's."], "on_the_method": {"known_error": "In our tests on 35 oxides of early transition metals to which it gave over 4 eV, HSE06's gap was always wider than the measured one, mostly an edge of absorption, by 1.0 eV on average."}}, "run_times": {"this_property": ["HSE06 single point with band energies (14 atoms, 18 k-points, bands at 3 k-points): 17 s on 16 vCPUs (Intel Xeon).", "r²SCAN+SOC single point with band energies (14 atoms, 36 k-points, with a search for the band edges over many further k-points): 9 s on 16 vCPUs (Intel Xeon).", "Together these used 6.9 vCPU-minutes.", "Of these, the runs added for a study of the band edges with spin–orbit coupling (methods run: r²SCAN+SOC) used 2.4 vCPU-minutes.", "A calculation may also rest on runs that weren't added for it."]}}